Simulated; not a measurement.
{"material": "amorphous SiO₂/largely crystalline HfO₂ with an oxide layer of 75% Lu and 25% Rb", "family": "dipole layers between amorphous silica and largely crystalline hafnia", "design": {"dopant": "Rb", "codopant": "Lu", "share": 75}, "added_cations_1e14_per_cm2": {"Lu": 5.44, "Rb": 1.81}, "method": "Learned potentials made this structure. NEP89 quenched the two films, and PET-MAD relaxed them, and then, with every mass set to 25 u, melted the middle of the stack at 5000 K, held it at 3200 K for 4.5 ps, cooled it to 1400 K in 9 ps and then to 100 K, and relaxed it. r²SCAN at 500 eV (PAW, Γ point, dipole correction) then relaxed it for up to 12 steps, towards 0.12 eV/Å. Atoms tagged 0 stayed where the potentials put them, and those tagged 2 moved as one body. The undoped stacks' and crystalline oxides' values were calculated beforehand in the DFT code, with the same PAW files. A threshold shift is the vacuum step of a blank, which is the same stack with a layer of HfO₂, less this stack's.", "check_against_measurements": "This method missed its check: for six elements, differences between mean shifts were 0.32 V off, where 0.25 was allowed and predicting no change gives 0.44. That supports a large change's direction, and not its size. The other quantities are unchecked. No measured shift was compared for Lu. No measured shift was compared for Rb.", "limits": "There is no silicon channel, gate metal or fixed charge, and the layer was put at the interface by hand. The potentials have no explicit long-range electrostatics. PET-MAD's energies favour large dipoles more than r²SCAN's do, so it probably exaggerates differences between layers. The slab's free faces can set its gap. The melt's height is fixed by an assumed volume for each oxide, which the added thickness mostly repeats.", "note": "This is one small glass. Its step scatters from glass to glass by 0.6 to 1.2 V, depending on the layer, so only the mean of many is a prediction. A state's shares are as the DFT code divides it among the atoms, and another division would give other shares.", "zero_of_the_shifts": "The blank only adds HfO₂ to HfO₂, which should shift nothing, yet its vacuum step lies 0.26 ± 0.05 V from that of the stack with no layer, for an unknown cause. So the zero of these shifts is unsure by about that much, and those from the blank were mostly more negative than the measured ones.", "threshold_shift_of_all_cells_V": {"mean": -0.663, "standard_error": 0.092, "cells": 127, "mean_from_the_stack_with_no_layer": -0.401}, "r2SCAN": {"vacuum_step_hafnia_less_silica_eV": -0.009, "slab_gap_eV": 3.492, "highest_filled_state_shares": {"O": 0.93, "Si": 0.0, "Hf": 0.06, "Lu": 0.01, "Rb": 0.0}, "lowest_empty_state_shares": {"O": 0.6, "Si": 0.39, "Hf": 0.0, "Lu": 0.0, "Rb": 0.0}, "threshold_shift_V": -1.257, "largest_force_left_eV_per_angstrom": 0.109, "dopants": {"Lu": {"effective_coordination_number": 5.57, "oxygen_bond_angstrom": 2.209, "share_of_its_oxygens_on_Si": 0.45, "share_of_its_oxygens_on_Hf": 0.59}, "Rb": {"effective_coordination_number": 7.28, "oxygen_bond_angstrom": 3.086, "share_of_its_oxygens_on_Si": 0.83, "share_of_its_oxygens_on_Hf": 0.22}}, "Si_O_Si_bridges": 41, "oxygens_on_one_Si": 13, "O_O_bonds": 0}, "structure_from_the_learned_potentials": {"cell_angstrom": [10.5, 10.5, 29.0], "elements": "O O Si O O O O O O Si Si O Si Si Si O O O Si O O O Si O O O Si Si O O Si O O O Si O Si O O Si O O O O O Si O Si O Si Si O O Si Si Si O O O O O Si O O O O Si Si O O O O Hf O O Hf Hf O O Hf O O O Hf O O O O O O O O O Hf O O O Hf Hf O O Hf O Hf O O Hf O Hf O Hf O O O Hf O Hf Hf O O O O O Hf Hf O Hf Hf Hf Hf O O O O O O Hf O O O O Hf O O O O O Lu Rb Lu O O O O O Rb Lu O Lu Lu Lu O", "tags": "011110111000001011111011111000010110111000100010011000110110111011010101211221211111222112112222112221111222212121111222221121121111112211222222111111111111111111", "positions_angstrom": [[4.499, 5.243, 7.983], [1.338, 4.388, 11.671], [2.735, 5.259, 11.568], [3.687, 3.735, 18.848], [9.207, 9.419, 11.693], [5.368, 9.921, 7.813], [5.969, 8.65, 10.888], [9.505, 0.536, 9.72], [3.564, 4.544, 10.357], [0.792, 3.009, 8.633], [7.914, 2.068, 6.359], [8.447, 5.785, 8.492], [2.76, 0.124, 5.619], [0.438, 2.083, 5.848], [8.878, 6.872, 9.602], [2.792, 8.955, 5.205], [8.888, 7.947, 13.836], [0.114, 9.937, 13.958], [0.953, 7.494, 10.917], [8.916, 8.462, 9.176], [2.382, 2.073, 12.472], [0.823, 3.657, 5.464], [9.723, 9.507, 10.151], [5.815, 0.916, 9.928], [5.524, 6.266, 10.048], [7.818, 2.294, 10.896], [1.386, 2.753, 11.467], [3.788, 9.513, 8.006], [1.086, 4.467, 7.915], [6.609, 2.054, 5.354], [2.963, 7.455, 6.036], [3.507, 5.27, 12.934], [4.731, 3.863, 5.729], [5.887, 3.613, 9.713], [4.873, 4.906, 9.514], [4.02, 1.155, 5.2], [8.729, 7.629, 15.426], [0.777, 8.949, 10.17], [0.57, 7.751, 12.482], [8.201, 5.135, 7.035], [9.337, 1.757, 5.606], [6.716, 5.608, 6.466], [10.331, 2.222, 11.664], [8.079, 3.522, 7.063], [2.84, 0.066, 7.238], [6.01, 0.874, 8.228], [2.374, 6.764, 10.968], [5.057, 2.26, 5.886], [9.622, 5.495, 6.265], [9.33, 2.009, 10.401], [6.21, 2.441, 10.794], [3.342, 8.028, 7.513], [1.396, 0.926, 5.158], [5.08, 5.308, 6.454], [4.904, 9.855, 10.784], [6.319, 7.054, 11.221], [7.493, 1.018, 7.55], [1.734, 2.522, 9.851], [5.077, 5.534, 15.435], [1.676, 6.366, 6.053], [5.422, 0.274, 15.961], [3.985, 0.162, 16.671], [9.783, 3.095, 9.289], [4.261, 6.503, 5.655], [3.75, 9.63, 9.658], [7.894, 6.782, 10.872], [0.707, 5.04, 6.402], [9.956, 8.831, 13.016], [0.707, 1.94, 7.431], [10.354, 6.516, 10.198], [5.08, 1.998, 7.499], [5.49, 2.609, 12.191], [8.992, 4.792, 22.303], [2.062, 10.073, 20.146], [5.172, 10.348, 20.123], [3.74, 2.205, 23.408], [7.24, 2.206, 23.41], [2.254, 3.81, 16.025], [5.49, 6.154, 23.783], [9.924, 0.258, 15.633], [1.818, 5.006, 20.27], [3.872, 9.264, 17.475], [5.028, 7.5, 19.817], [7.188, 7.298, 19.8], [0.236, 8.928, 22.027], [8.993, 3.349, 23.832], [3.74, 8.927, 22.024], [7.313, 4.019, 14.678], [7.139, 7.625, 15.786], [3.744, 6.206, 21.824], [4.797, 2.843, 14.978], [9.17, 7.568, 19.882], [7.235, 8.926, 22.025], [8.985, 10.04, 22.31], [7.238, 6.207, 21.824], [8.986, 0.906, 23.782], [9.378, 2.157, 19.662], [0.425, 6.75, 19.793], [5.488, 10.044, 22.313], [7.245, 3.677, 22.016], [1.989, 3.347, 23.826], [0.267, 0.669, 19.567], [1.734, 2.173, 20.01], [4.074, 4.368, 16.708], [8.955, 4.675, 20.222], [0.241, 6.208, 21.823], [5.493, 4.794, 22.301], [5.489, 0.909, 23.789], [0.237, 7.451, 23.413], [9.059, 10.219, 20.216], [3.739, 7.452, 23.413], [9.274, 6.132, 15.683], [8.984, 8.595, 23.837], [5.621, 4.927, 20.215], [0.229, 3.684, 19.651], [8.398, 3.798, 17.326], [7.192, 3.929, 19.099], [0.239, 2.204, 23.406], [1.988, 6.152, 23.779], [3.743, 3.676, 22.014], [1.989, 0.905, 23.78], [0.236, 0.957, 21.823], [0.176, 5.478, 18.334], [7.202, 0.507, 19.634], [7.235, 7.451, 23.414], [3.73, 6.043, 17.68], [1.73, 1.986, 16.601], [1.988, 10.039, 22.308], [3.7, 8.952, 19.455], [3.771, 5.724, 19.592], [5.993, 2.302, 19.733], [7.392, 1.026, 17.782], [3.562, 1.31, 17.81], [8.067, 0.608, 15.294], [3.746, 0.957, 21.825], [1.988, 8.595, 23.835], [3.855, 2.006, 19.767], [7.053, 9.062, 18.798], [7.236, 0.957, 21.826], [0.241, 3.677, 22.012], [5.486, 8.598, 23.842], [1.992, 4.791, 22.301], [8.989, 6.154, 23.781], [5.491, 3.351, 23.827], [2.3, 7.471, 19.576], [9.285, 8.867, 16.323], [4.499, 10.381, 12.198], [7.097, 9.621, 16.734], [3.873, 7.736, 14.37], [3.972, 1.442, 13.58], [2.9, 0.535, 15.483], [0.646, 3.002, 17.881], [5.934, 3.786, 17.382], [6.066, 6.465, 12.66], [0.5, 0.382, 17.505], [9.185, 5.039, 12.807], [7.081, 5.452, 16.29], [7.212, 5.952, 18.422], [5.453, 4.535, 13.608], [6.816, 2.325, 15.958], [10.255, 4.392, 16.539], [0.148, 2.14, 15.41]]}, "structure_after_r2SCAN": {"cell_angstrom": [10.5, 10.5, 29.0], "elements": "O O Si O O O O O O Si Si O Si Si Si O O O Si O O O Si O O O Si Si O O Si O O O Si O Si O O Si O O O O O Si O Si O Si Si O O Si Si Si O O O O O Si O O O O Si Si O O O O Hf O O Hf Hf O O Hf O O O Hf O O O O O O O O O Hf O O O Hf Hf O O Hf O Hf O O Hf O Hf O Hf O O O Hf O Hf Hf O O O O O Hf Hf O Hf Hf Hf Hf O O O O O O Hf O O O O Hf O O O O O Lu Rb Lu O O O O O Rb Lu O Lu Lu Lu O", "tags": "011110111000001011111011111000010110111000100010011000110110111011010101211221211111222112112222112221111222212121111222221121121111112211222222111111111111111111", "positions_angstrom": [[4.499, 5.243, 7.983], [1.304, 4.415, 11.554], [2.672, 5.333, 11.491], [3.4, 4.02, 18.669], [9.209, 9.513, 11.498], [5.368, 9.921, 7.813], [5.974, 8.734, 10.799], [9.536, 0.599, 9.556], [3.618, 4.589, 10.386], [0.792, 3.009, 8.633], [7.914, 2.068, 6.359], [8.447, 5.785, 8.492], [2.76, 0.124, 5.619], [0.438, 2.083, 5.848], [8.871, 6.937, 9.536], [2.792, 8.955, 5.205], [8.796, 8.12, 13.624], [0.02, 10.117, 13.787], [0.945, 7.578, 10.807], [8.927, 8.5, 9.015], [2.41, 2.145, 12.437], [0.823, 3.657, 5.464], [9.741, 9.564, 9.969], [5.797, 0.95, 9.913], [5.572, 6.327, 9.957], [7.83, 2.267, 10.852], [1.392, 2.774, 11.428], [3.788, 9.513, 8.006], [1.086, 4.467, 7.915], [6.609, 2.054, 5.354], [2.963, 7.455, 6.036], [3.356, 5.447, 12.89], [4.731, 3.863, 5.729], [5.927, 3.654, 9.699], [4.907, 4.944, 9.513], [4.02, 1.155, 5.2], [8.541, 7.883, 15.213], [0.791, 9.0, 9.994], [0.575, 7.902, 12.365], [8.201, 5.135, 7.035], [9.337, 1.757, 5.606], [6.716, 5.608, 6.466], [10.352, 2.191, 11.611], [8.079, 3.522, 7.063], [2.84, 0.066, 7.238], [6.01, 0.874, 8.228], [2.342, 6.808, 10.815], [5.057, 2.26, 5.886], [9.622, 5.495, 6.265], [9.343, 2.012, 10.354], [6.226, 2.47, 10.776], [3.342, 8.028, 7.513], [1.396, 0.926, 5.158], [5.08, 5.308, 6.454], [4.877, 9.907, 10.764], [6.32, 7.15, 11.141], [7.493, 1.018, 7.55], [1.756, 2.511, 9.819], [4.904, 5.76, 15.277], [1.676, 6.366, 6.053], [5.118, 0.376, 15.696], [3.714, 0.373, 16.511], [9.791, 3.142, 9.282], [4.261, 6.503, 5.655], [3.719, 9.669, 9.644], [7.9, 6.906, 10.812], [0.707, 5.04, 6.402], [9.923, 8.972, 12.857], [0.707, 1.94, 7.431], [10.338, 6.582, 10.134], [5.08, 1.998, 7.499], [5.494, 2.647, 12.16], [8.665, 5.122, 22.107], [1.733, 10.392, 19.957], [4.838, 10.658, 19.934], [3.414, 2.535, 23.213], [6.914, 2.536, 23.215], [2.049, 4.068, 15.863], [5.163, 6.484, 23.588], [9.77, 0.5, 15.419], [1.501, 5.314, 20.074], [3.533, 9.5, 17.323], [4.699, 7.8, 19.64], [6.856, 7.592, 19.619], [-0.09, 9.258, 21.831], [8.666, 3.679, 23.637], [3.413, 9.257, 21.828], [7.192, 4.274, 14.54], [6.944, 7.907, 15.537], [3.418, 6.536, 21.629], [4.671, 3.043, 14.889], [8.842, 7.87, 19.682], [6.908, 9.256, 21.83], [8.658, 10.37, 22.114], [6.912, 6.537, 21.629], [8.659, 1.236, 23.587], [9.057, 2.487, 19.46], [0.082, 7.035, 19.581], [5.161, 10.374, 22.117], [6.918, 4.007, 21.821], [1.663, 3.677, 23.631], [-0.052, 0.991, 19.373], [1.433, 2.478, 19.827], [3.865, 4.628, 16.567], [8.669, 5.02, 20.033], [-0.086, 6.538, 21.628], [5.166, 5.124, 22.106], [5.162, 1.239, 23.594], [-0.09, 7.781, 23.217], [8.741, 10.54, 20.016], [3.412, 7.782, 23.217], [9.06, 6.392, 15.528], [8.658, 8.925, 23.642], [5.316, 5.244, 20.022], [-0.07, 3.988, 19.449], [8.152, 4.064, 17.171], [6.906, 4.221, 18.966], [-0.088, 2.534, 23.211], [1.662, 6.482, 23.584], [3.416, 4.006, 21.819], [1.662, 1.235, 23.584], [-0.09, 1.287, 21.628], [-0.114, 5.74, 18.123], [6.866, 0.786, 19.449], [6.908, 7.781, 23.218], [3.478, 6.325, 17.48], [1.511, 2.268, 16.434], [1.662, 10.369, 22.112], [3.36, 9.238, 19.305], [3.45, 6.022, 19.394], [5.685, 2.603, 19.575], [7.046, 1.301, 17.606], [3.355, 1.574, 17.615], [7.898, 0.879, 15.16], [3.42, 1.287, 21.63], [1.662, 8.924, 23.64], [3.562, 2.287, 19.597], [6.729, 9.348, 18.598], [6.909, 1.287, 21.631], [-0.086, 4.007, 21.817], [5.159, 8.928, 23.646], [1.666, 5.121, 22.106], [8.662, 6.484, 23.586], [5.164, 3.681, 23.632], [1.969, 7.76, 19.374], [9.094, 9.121, 16.106], [4.468, 10.422, 12.173], [6.896, 9.885, 16.532], [3.727, 7.961, 14.324], [3.978, 1.492, 13.603], [2.624, 0.754, 15.336], [0.379, 3.243, 17.702], [5.709, 4.063, 17.246], [6.016, 6.555, 12.561], [0.225, 0.659, 17.302], [9.141, 5.104, 12.707], [6.88, 5.754, 16.143], [6.919, 6.249, 18.244], [5.309, 4.686, 13.501], [6.694, 2.627, 15.847], [9.993, 4.622, 16.345], [-0.039, 2.396, 15.195]]}, "run_times": ["melt and quench of 2 cells with the learned potential PET-MAD, 64 runs (162 atoms): 2,003 to 5,338 s each on 4 vCPUs (AMD EPYC, Intel Xeon).", "r²SCAN relaxation, 128 runs (162 atoms): 145 to 901 s each on 16 vCPUs (AMD EPYC, Intel Xeon).", "HSE06 single point, 4 runs (162 atoms): 586 to 920 s each on 16 vCPUs (AMD EPYC, Intel Xeon)."]}